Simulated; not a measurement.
{"formula": "CaPd2Si2", "space_group": "I4/mmm", "property": "surface energy and work function", "of": {"face": "(1 0 3)", "termination": "Pd, with Si at 0.29 Å beneath it as cut"}, "method": {"name": "r²SCAN on a slab", "program": "dft", "known_error": "In our r²SCAN tests, work functions were 0.2 eV too low on average and up to 0.7 (37 faces of 16 crystals), and five elements' mean surface energies within 21% of measurement; compounds' are untested."}, "notes": ["The surface stress is rough: in our test on one face of a metal, it went from 0.8 to 1.9 N/m with the mesh and the thickness.", "The slab is bare and stoichiometric. A learned potential (PET-OMat) chose its cut and starting positions, from which r²SCAN relaxed it. A reconstruction may have been missed, and no other thickness was tried."], "structure": {"cell": {"a": 4.189, "c": 9.892}, "sites": [["Ca", "2a", 0, 0, 0], ["Pd", "4d", 0, 0.5, 0.25], ["Si", "4e", 0, 0, 0.3792]], "relaxed_in": "r²SCAN", "starting_structure": "a calculated one from the Materials Project", "slab": {"atoms": 30, "thickness_A": 15.5, "surface_cell": {"a": 4.19, "b": 8.27, "gamma": 104.7}}}, "values": {"surface_energy_J_per_m2": 1.09, "work_function_eV": 3.9, "tensile_surface_stress_averaged_over_directions_N_per_m": 0.3, "outer_atoms_move_out_from_slab_middle_A": {"Pd": -0.28}}, "ground_state": {"method": "r²SCAN", "program": "dft", "energy_above_hull_meV_per_atom": 0, "magnetic_order": "none"}, "notes_on_the_results": {"notes": ["The cut breaks 17.9 Ca–Pd (3.24 Å), 11.9 Ca–Si (3.19 Å), 6.0 Pd–Pd (2.96 Å), 6.0 Pd–Si (2.45 Å) and 3.0 Si–Si (2.39 Å) bonds per nm², for the two new faces together."]}, "run_times": {"this_property": ["The learned potential PET-OMat, first guess at the structure, which DFT may not use (5 atoms): 10 s on 4 vCPUs (AMD EPYC).", "The learned potential PET-OMat, screening and relaxations of candidate slabs, 3 runs (at most 112 atoms): from 31 s (1 face) to 1.9 min (13 faces) on 16 vCPUs (AMD EPYC), summing to 3.0 min.", "r²SCAN relaxation in a fixed cell, 5 runs (cell with vacuum, 4 steps): from 56 s (15 atoms, 81 k-points) to 5.5 min (40 atoms, 35 k-points) on 16 vCPUs, summing to 14 min.", "r²SCAN single point, 6 runs: from 34 s (10 atoms, 1,274 k-points) to 2.9 min (40 atoms, 70 k-points, cell with vacuum) on 16 vCPUs, summing to 7.6 min.", "r²SCAN single point, 4 runs: from 39 s to 70 s (both of those: 5 atoms, 2,366 k-points) on 4 vCPUs (Intel Xeon), summing to 3.6 min.", "Together these used 6.7 vCPU-hours.", "These runs were for 5 cuts of its faces together."]}}